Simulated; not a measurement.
{"formula": "BaPtCl6", "space_group": "C2/c", "property": "point defect", "of": {"defect": "Cl vacancy", "site": ["Cl", "8f", 0.0179, 0.1943, 0.9463]}, "method": {"name": "HSE06 supercell at one k-point, with the atoms held where r²SCAN+rVV10 left them after a search in PBEsol, and corrected for its size", "program": "VASP 6.6.1, with our DFT code for the band gap and the permittivities, and pydefect 0.10.1 for the correction", "known_error": "Seven anion vacancies' levels were 0.5 eV from measured ones on average."}, "notes": ["The remaining notes are on the crystal's structure and ground state.", "In our tests on compounds of Rh, Ir, Pd, Pt or Au with oxygen or a halogen, the gap in r²SCAN+rVV10 was typically 30 to 50% narrower than HSE06's, which may itself be too wide."], "caution": "Some of these results are doubtful; see the notes after them.", "structure": {"cell": {"a": 9.588, "b": 8.689, "c": 10.304, "beta": 91.22}, "sites": [["Ba", "4e", 0, 0.5278, 0.25], ["Pt", "4c", 0.25, 0.25, 0], ["Cl", "8f", 0.0179, 0.1943, 0.9463], ["Cl", "8f", 0.1977, 0.4883, 0.5032], ["Cl", "8f", 0.2023, 0.2273, 0.2206]], "relaxed_in": "r²SCAN+rVV10", "starting_structure": "a guess, made by putting other elements into another crystal's structure, and relaxing or resizing it with learned potentials"}, "values": {"host_band_gap_eV": 3.1, "stable_charges": [1, 0, -1], "transition_levels": [{"charges": "+1/0", "above_valence_band_eV": 0.98, "below_conduction_band_eV": 2.12}, {"charges": "0/-1", "above_valence_band_eV": 2.6, "below_conduction_band_eV": 0.5}]}, "ground_state": {"method": "r²SCAN+rVV10", "program": "our DFT code", "energy_above_hull_meV_per_atom": 0, "magnetic_order": "none"}, "notes_on_the_results": {"notes": ["Charges from +1 to −1 were calculated, in a supercell of 48 atoms whose images lie 9.6 Å apart. There, at one mean-value k-point, away from Γ, VASP relaxed eight defect structures with PBEsol, and then, with r²SCAN+rVV10, the best at each charge that the defect held. A relaxation stops, often at its first step in the second functional, once it is predicted to gain under 4 meV more in the first or 8 meV in the second, and that gain is counted. One that runs out of steps may have up to 50 meV left. The size correction (after Kumagai and Oba) uses a static permittivity of 5.9 to 6.4 by axis. Of three sites it is on the one that is lowest at a charge of +1, by 0.18 and 0.19 eV in PBEsol. Its other charges were started only there, and on another site its levels may differ.", "VASP then ran HSE06 on three of the defect's structures and on the perfect cell, with the atoms held. Those are the states that were stable in r²SCAN or might become so, and the hybrid hasn't tested any other charge. The valence-band top is the perfect cell's highest level, moved by r²SCAN's step from its k-point to the true top, and the gap of 3.1 eV is HSE06's by our DFT code. These values leave out spin–orbit coupling, which narrows the ground state's gap by 0.04 eV.", "As the Fermi level rises through the gap, the defect's charge goes from +1 to 0, then −1. (+1/0) lies 0.98 eV above the valence-band top and 2.12 eV below the conduction-band bottom. (0/−1) lies 2.60 eV above the valence-band top and 0.50 eV below the conduction-band bottom.", "Counting from the valence-band top, the study from r²SCAN+rVV10's energies, in the same gap, has (+1/0) at 1.10 eV; (0/−1) at 2.62 eV.", "At a charge of +1, its nearest Pt (at first 2.33 Å away) moves about 0.05 Å outwards. At a charge of 0, with one unpaired electron and 92% of the atoms' spin on one Pt and one Cl, its nearest Pt (at first 2.33 Å away) moves about 0.05 Å inwards. At a charge of −1, its nearest Pt (at first 2.33 Å away) moves about 0.35 Å inwards.", "In the study in r²SCAN, the last electron at a charge of −1 is bound hardly more deeply, if at all, than one that traps itself in the perfect crystal, which gains 0.52 eV with its self-interaction avoided. So it may belong or pass to the host, and that charge may not be stable. In such a compound of Pt, HSE06's gap may be too wide as well as too narrow, and the levels' depths err with it.", "The remaining notes are on the crystal's structure and ground state.", "An estimate puts this formula's other structure higher. It rests on a stored DFT result in our DFT code's r²SCAN+D3, shifted by a fit to the scale of our DFT code's r²SCAN+rVV10. Only the shift depends on a structure that a learned potential relaxed."]}, "run_times": {"this_property": ["Our DFT code, r²SCAN single point (16 atoms, 24 k-points): 9 s on 4 vCPUs (Intel Xeon).", "Our DFT code, r²SCAN single point (16 atoms, 96 k-points): 14 s on 16 vCPUs (Intel Xeon).", "Our DFT code, r²SCAN single point with band energies (16 atoms, 24 k-points, bands at 42 k-points): 14 s on 16 vCPUs (Intel Xeon).", "Our DFT code, r²SCAN single point with band energies, 2 runs (16 atoms): 16 s (24 k-points, bands at 5 k-points) and 18 s (48 k-points, bands at 4 k-points) on 4 vCPUs (Intel Xeon).", "Our DFT code, HSE06 single point with band energies (16 atoms, 30 k-points, bands at 1 k-point): 2.7 min on 16 vCPUs (Intel Xeon).", "Our DFT code, r²SCAN DFPT Γ-point phonons, permittivity and Born charges with their ground state (16 atoms, 36 k-points, further k-points of its own for the field's response): 1.7 min on 16 vCPUs (Intel Xeon).", "pydefect, finite-size charge corrections, 9 runs: 2 to 3 s each on 4 vCPUs (AMD EPYC), summing to 21 s.", "Its runs, timed or not, include those on the perfect crystal, and the semilocal search for the defect's structures."]}}